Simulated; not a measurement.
{"formula": "C14H12N2O3", "space_group": "Cc", "property": "electric field gradients and quadrupole couplings", "method": {"name": "r²SCAN+rVV10", "program": "dft", "known_error": "In our tests on 74 crystals, 83 quadrupole couplings of various elements lay typically 10% from the measured ones, and within 25% four times in five, though small ones can be far off."}, "notes": ["The gradients are for atoms at rest. Vzz is the tensor's principal value of largest size. A coupling is the size of eQVzz/h, for the isotope's tabulated quadrupole moment Q (Stone, IAEA, INDC(NDS)-0833, 2021). A site's number counts its element's sites in the structure's order.", "Our tests had no ²H, and no ¹⁴N in a molecule. Where water or a CH₃, NH₃ or NH₄ group turns, a measured coupling is an average, and can be far smaller.", "The remaining notes are on the crystal's structure and ground state.", "In a crystal of molecules, the gap in r²SCAN+rVV10 was typically 35 to 45% narrower than by G₀W₀ in our tests."], "structure": {"cell": {"a": 10.306, "b": 13.18, "c": 8.329, "beta": 91.43}, "sites": [["C", "4a", 0, 0.0055, 0], ["C", "4a", 0.0145, 0.1952, 0.3954], ["C", "4a", 0.018, 0.2983, 0.3492], ["C", "4a", 0.0628, 0.1649, 0.5434], ["C", "4a", 0.0679, 0.3704, 0.4544], ["C", "4a", 0.1174, 0.238, 0.6503], ["C", "4a", 0.1178, 0.3411, 0.6051], ["C", "4a", 0.1679, 0.4161, 0.7154], ["C", "4a", 0.2747, 0.133, 0.1617], ["C", "4a", 0.2951, 0.2355, 0.1925], ["C", "4a", 0.3085, 0.0609, 0.2785], ["C", "4a", 0.349, 0.2662, 0.3389], ["C", "4a", 0.3634, 0.091, 0.4241], ["C", "4a", 0.3839, 0.1943, 0.4555], ["H", "4a", 0.0036, 0.0761, 0.0674], ["H", "4a", 0.0517, 0.0151, 0.8879], ["H", "4a", 0.0693, 0.4496, 0.4201], ["H", "4a", 0.1636, 0.4956, 0.6736], ["H", "4a", 0.1955, 0.27, 0.8475], ["H", "4a", 0.2324, 0.1092, 0.0474], ["H", "4a", 0.268, 0.2922, 0.1036], ["H", "4a", 0.2911, 0.019, 0.7556], ["H", "4a", 0.3644, 0.3458, 0.3652], ["H", "4a", 0.3891, 0.0361, 0.516], ["H", "4a", 0.3991, 0.4839, 0.9736], ["H", "4a", 0.4722, 0.3589, 0.8121], ["O", "4a", 0.0619, 0.0692, 0.6002], ["O", "4a", 0.165, 0.2072, 0.7915], ["O", "4a", 0.2128, 0.3961, 0.8511], ["N", "4a", 0.4338, 0.2327, 0.6023], ["N", "4a", 0.474, 0.1657, 0.6997]], "relaxed_in": "r²SCAN+rVV10", "starting_structure": "a measured one from the Crystallography Open Database"}, "values": {"sites": {"C1": {"Vzz_1e21_V_per_m2": 4.82, "asymmetry": 0.08}, "C2": {"Vzz_1e21_V_per_m2": 2.44, "asymmetry": 0.27}, "C3": {"Vzz_1e21_V_per_m2": -2.06, "asymmetry": 0.48}, "C4": {"Vzz_1e21_V_per_m2": -2.87, "asymmetry": 0.35}, "C5": {"Vzz_1e21_V_per_m2": 3.2, "asymmetry": 0.13}, "C6": {"Vzz_1e21_V_per_m2": -3.3, "asymmetry": 0.32}, "C7": {"Vzz_1e21_V_per_m2": 1.34, "asymmetry": 0.51}, "C8": {"Vzz_1e21_V_per_m2": 4.98, "asymmetry": 0.32}, "C9": {"Vzz_1e21_V_per_m2": 3.16, "asymmetry": 0.07}, "C10": {"Vzz_1e21_V_per_m2": 2.93, "asymmetry": 0.13}, "C11": {"Vzz_1e21_V_per_m2": 3.23, "asymmetry": 0.03}, "C12": {"Vzz_1e21_V_per_m2": 2.98, "asymmetry": 0.23}, "C13": {"Vzz_1e21_V_per_m2": 3.01, "asymmetry": 0.16}, "C14": {"Vzz_1e21_V_per_m2": -2.5, "asymmetry": 0.63}, "H1": {"Vzz_1e21_V_per_m2": 2.7, "asymmetry": 0.09, "isotope": "2H", "quadrupole_coupling_size_MHz": 0.187, "highest_NQR_line_MHz": 0.144}, "H2": {"Vzz_1e21_V_per_m2": 2.62, "asymmetry": 0.08, "isotope": "2H", "quadrupole_coupling_size_MHz": 0.181, "highest_NQR_line_MHz": 0.139}, "H3": {"Vzz_1e21_V_per_m2": 2.86, "asymmetry": 0.06, "isotope": "2H", "quadrupole_coupling_size_MHz": 0.198, "highest_NQR_line_MHz": 0.151}, "H4": {"Vzz_1e21_V_per_m2": 2.45, "asymmetry": 0.05, "isotope": "2H", "quadrupole_coupling_size_MHz": 0.169, "highest_NQR_line_MHz": 0.129}, "H5": {"Vzz_1e21_V_per_m2": 2.79, "asymmetry": 0.18, "isotope": "2H", "quadrupole_coupling_size_MHz": 0.193, "highest_NQR_line_MHz": 0.153}, "H6": {"Vzz_1e21_V_per_m2": 2.87, "asymmetry": 0.05, "isotope": "2H", "quadrupole_coupling_size_MHz": 0.198, "highest_NQR_line_MHz": 0.151}, "H7": {"Vzz_1e21_V_per_m2": 2.86, "asymmetry": 0.07, "isotope": "2H", "quadrupole_coupling_size_MHz": 0.198, "highest_NQR_line_MHz": 0.152}, "H8": {"Vzz_1e21_V_per_m2": 2.82, "asymmetry": 0.06, "isotope": "2H", "quadrupole_coupling_size_MHz": 0.195, "highest_NQR_line_MHz": 0.15}, "H9": {"Vzz_1e21_V_per_m2": 2.93, "asymmetry": 0.06, "isotope": "2H", "quadrupole_coupling_size_MHz": 0.202, "highest_NQR_line_MHz": 0.155}, "H10": {"Vzz_1e21_V_per_m2": 2.89, "asymmetry": 0.03, "isotope": "2H", "quadrupole_coupling_size_MHz": 0.2, "highest_NQR_line_MHz": 0.151}, "H11": {"Vzz_1e21_V_per_m2": 2.6, "asymmetry": 0.1, "isotope": "2H", "quadrupole_coupling_size_MHz": 0.18, "highest_NQR_line_MHz": 0.139}, "H12": {"Vzz_1e21_V_per_m2": 2.93, "asymmetry": 0.06, "isotope": "2H", "quadrupole_coupling_size_MHz": 0.202, "highest_NQR_line_MHz": 0.155}, "O1": {"Vzz_1e21_V_per_m2": 17.2, "asymmetry": 0.66, "isotope": "17O", "quadrupole_coupling_size_MHz": 10.7, "highest_NQR_line_MHz": 2.98}, "O2": {"Vzz_1e21_V_per_m2": 13.3, "asymmetry": 0.42, "isotope": "17O", "quadrupole_coupling_size_MHz": 8.21, "highest_NQR_line_MHz": 2.38}, "O3": {"Vzz_1e21_V_per_m2": -15.7, "asymmetry": 0.08, "isotope": "17O", "quadrupole_coupling_size_MHz": 9.7, "highest_NQR_line_MHz": 2.91}, "N1": {"Vzz_1e21_V_per_m2": -10.2, "asymmetry": 0.25, "Vzz_axis": "at 59° to its shortest bond (to N)", "isotope": "14N", "quadrupole_coupling_size_MHz": 5.03, "highest_NQR_line_MHz": 4.09}, "N2": {"Vzz_1e21_V_per_m2": -10.6, "asymmetry": 0.31, "Vzz_axis": "at 59° to its shortest bond (to N)", "isotope": "14N", "quadrupole_coupling_size_MHz": 5.25, "highest_NQR_line_MHz": 4.35}}}, "ground_state": {"method": "r²SCAN+rVV10", "program": "dft", "energy_above_hull_meV_per_atom": 283, "magnetic_order": "none"}, "notes_on_the_results": {"notes": ["By Löwdin's projections, N1's p orbital along the axis of Vzz holds 1.55 electrons, and the two across it 1.07 each on average; N2's p orbital along the axis of Vzz holds 1.56 electrons, and the two across it 1.06 each on average. These counts move charge from anions to cations, so they compare only between sites with like neighbours, and to about 0.03 electron. In our tests such counts followed large changes of a gradient, but not always those of about 10%.", "The remaining notes are on the crystal's structure and ground state.", "Its volume ends 8% smaller than in the measured structure from which it began. The calculation leaves out thermal and zero-point expansion."]}, "run_times": {"this_property": ["r²SCAN+rVV10 single point with electric field gradients (62 atoms, 72 k-points): 27 s on 16 vCPUs (AMD EPYC).", "r²SCAN+rVV10 single point (62 atoms, 72 k-points): 28 s on 16 vCPUs (AMD EPYC).", "Together these used 15 vCPU-minutes."]}}